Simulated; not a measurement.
{"series": "The Al adatom on Al3V (D022)", "what_changes": "the face", "about": "These values are gathered from the members' own records, and the series may have further members that aren't given here. A pair of members is compared in the methods that have both. The methods disagree on it if two put it in opposite orders, each by more than any stated margin, and it's otherwise too close to tell if one is within that margin. Signs are counted likewise. A percentage is null where the mean size is within the margin. Agreement between methods doesn't show that they're right.", "quantities": [{"quantity": "its migration barrier in the easiest direction, in eV", "methods_and_checks": ["Plane-wave DFT, on the structures of each member's meta-GGA, which began from a learned potential's search. PBEsol and RPBE are single points. A migration barrier is the highest saddle of the lowest route found on which the defect advances without end, over the lowest form that has the same atoms, which needn't lie on that route. The faces are bare and relaxed, and are ideal cuts unless a note says otherwise. A plane's energy here is the mean of an ideal cut's two sides, so a single face of another plane can be lower. This method missed its lab check. The main method differed from 11 measured barriers of a metal's own adatom, on faces of Al, Cu, Ir, Rh and W, by 22% on average (9 too high), and gave no value for 1 more. Our limit for passing is 20%. Vacancies, formation energies and compounds' faces are unchecked."], "members": [{"member": "(001)"}, {"member": "(101)", "note": "Its cell has 88 sites. The search found other magnetic states, lower by up to 0.12 eV in r²SCAN. Their energies are used, but their structures weren't relaxed again. r²SCAN tends to overstate metals' magnetism. In r²SCAN the Al adatom on (101) forms for under 0.15 eV, so in equilibrium this face wouldn't stay as it was cut.", "r²SCAN": 0.82, "PBEsol": 0.91, "RPBE": 0.8}, {"member": "(112)"}]}]}